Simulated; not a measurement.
{"formula": "C10H10BaO8S2", "space_group": "C2/c", "property": "effective masses", "method": {"name": "r²SCAN+rVV10 without spin–orbit coupling or phonons, as the bare bands' conductivity masses, averaged over each edge's carriers at 300 K", "program": "The DFT code and BoltzTraP2 26.3.1"}, "notes": ["A carrier's mass is the harmonic mean over directions.", "The distance to the next band is the least at one k-point, among the states within 0.1 eV of the edge.", "Values are capped at 50 mₑ. A heavier mass is only rough, and the interpolation's noise can make it far too light.", "Coordinates of k are in the reciprocal axes of the conventional cell.", "The remaining notes are on the crystal's structure and ground state.", "The gap in r²SCAN+rVV10 is typically 20 to 30% too narrow, by our tests."], "caution": "Some of these results are doubtful; see the notes after them.", "structure": {"cell": {"a": 22.504, "b": 5.662, "c": 10.086, "beta": 92.76}, "sites": [["Ba", "4e", 0, 0.1536, 0.25], ["H", "8f", 0.0684, 0.1153, 0.5194], ["H", "8f", 0.0559, 0.3447, 0.5983], ["H", "8f", 0.1556, -0.0056, 0.0963], ["H", "8f", 0.1621, 0.3221, 0.3135], ["H", "8f", 0.2302, 0.2628, 0.702], ["C", "8f", 0.177, 0.3757, 0.9366], ["C", "8f", 0.1949, 0.4334, 0.3647], ["C", "8f", 0.2022, 0.0307, 0.0837], ["C", "8f", 0.2189, 0.2253, 0.0057], ["C", "8f", 0.2441, 0.1127, 0.6449], ["O", "8f", 0.0425, 0.1832, 0.5839], ["O", "8f", 0.0701, 0.4849, 0.8484], ["O", "8f", 0.0825, 0.3353, 0.0746], ["O", "8f", 0.0937, 0.0692, 0.8876], ["S", "8f", 0.0997, 0.3136, 0.9364]], "relaxed_in": "r²SCAN+rVV10", "starting_structure": "a measured one from the Crystallography Open Database"}, "values": {"electron_mass_mₑ": 3.7, "electron_masses_by_direction_mₑ": {"along b": 1.3, "at 2° from c": 48, "at 2° from the normal to the bc plane": "over 50"}, "electron_density_of_states_mass_mₑ": 8.8, "effective_density_of_conduction_states_at_300_K_per_cm3": 6.5e+20, "conduction_bottom_at": "zone-boundary point k = (0.5, 0.5, −0.5)", "distance_to_the_next_conduction_band_eV": 0.0, "hole_mass_mₑ": 5.9, "hole_masses_by_direction_mₑ": {"along b": 2.1, "at 2° from c": 38, "at 2° from the normal to the bc plane": "over 50"}, "hole_density_of_states_mass_mₑ": 11, "effective_density_of_valence_states_at_300_K_per_cm3": 9.4e+20, "valence_top_at": "zone-boundary point k = (0.5, 0.5, −0.5)", "distance_to_the_next_valence_band_eV": 0.0}, "ground_state": {"method": "r²SCAN+rVV10", "program": "dft", "energy_above_hull_meV_per_atom": 160, "magnetic_order": "none"}, "notes_on_the_results": {"notes": ["Electrons, whose edge lies at the zone-boundary point k = (0.5, 0.5, −0.5): 1.27 mₑ along b, 47.5 at 2° from c and 520 at 2° from the normal to the bc plane, with a harmonic mean of 3.69. Their density-of-states mass, with all bands and valleys, is 8.77 mₑ. At the edge's own wavevector, the next band lies 0.01 eV higher. Among the states within 0.1 eV of the edge, that vertical distance falls to zero.", "Holes, whose edge lies at the zone-boundary point k = (0.5, 0.5, −0.5): 2.09 mₑ along b, 37.9 at 2° from c and 320 at 2° from the normal to the bc plane, with a harmonic mean of 5.90. Their density-of-states mass, with all bands and valleys, is 11.2 mₑ. At the edge's own wavevector, the next band lies 0.01 eV lower. Among the states within 0.1 eV of the edge, that vertical distance falls to zero."], "on_the_method": {"known_error": "We have no test on bands as narrow as its electrons' and holes', whose masses depend strongly on the functional, and whose real carriers often hop as small polarons."}}, "run_times": {"this_property": ["r²SCAN+rVV10 single point with band energies, 5 runs (62 atoms, 16 k-points): from 17 s (bands at 29 k-points) to 73 s (bands at 320 k-points) on 16 vCPUs (AMD EPYC), summing to 4.5 min.", "BoltzTraP2, band interpolation and Boltzmann transport (62 atoms, 4 bands, 429 irreducible k-points): 3 s on 4 vCPUs (AMD EPYC).", "Together these used 73 vCPU-minutes."]}}